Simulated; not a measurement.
{"formula": "Er", "space_group": "P6_3/mmc", "property": "relaxed structure and ground state", "method": {"name": "rVV10", "program": "VASP 6.6.1", "in_general": "The crystal is relaxed with density functional theory in VASP, a plane-wave PAW code, using rVV10, a nonlocal van der Waals functional, with spin. DFT starts from a learned potential's guess (PET-MAD or PET-OMat) where that lies near the starting structure, and from the starting structure too where the guess goes far. A few collinear magnetic orders are tried wherever a moment survives, and the relaxation keeps the starting symmetry unless such an order lowers it. All this is at 0 K, for perfectly ordered crystals, without zero-point energy, spin–orbit coupling or a Hubbard U. VASP gives the energies, forces and stresses, and our own optimiser moves the atoms and the cell, with the stress corrected for the finite cutoff.", "caveats": ["Holding 4f in the core can leave false steps in formation energy against La and Lu, which keep it in the valence. We haven't measured them in rVV10. A frozen 4f shell overstates the lanthanides' contraction. In our r²SCAN tests against measured cells, insulators' volumes were typically 2% too large with Pr or Nd and 1 to 2% too small with Dy to Tm, against 0.5% too large with Y, La or Lu.", "Our PAW files hold the 4f electrons of Er in the core, as those of a trivalent ion, so its 4f moments and levels are left out unless a method treats that shell by name."]}, "notes": ["Er is calculated as trivalent, with its 4f electrons held in the core, so their moment and levels are left out.", "Holding 4f in the core can leave false steps in formation energy against La and Lu, which keep it in the valence. We haven't measured them in rVV10. A frozen 4f shell overstates the lanthanides' contraction. In our r²SCAN tests against measured cells, insulators' volumes were typically 2% too large with Pr or Nd and 1 to 2% too small with Dy to Tm, against 0.5% too large with Y, La or Lu."], "structure": {"cell": {"a": 3.575, "c": 5.566}, "sites": [["Er", "2c", "1/3", "2/3", 0.25]], "relaxed_in": "rVV10", "starting_structure": "a measured one from the Crystallography Open Database", "before_relaxation": {"space_group": "P6_3/mmc", "cell": {"a": 3.559, "c": 5.587}, "sites": [["Er", "2c", "1/3", "2/3", 0.25]]}}, "values": {"volume_Å3_per_atom": 30.81, "density_g_per_cm3": 9.02, "formation_energy_eV_per_atom": 0.0, "band_gap_eV": 0.0, "magnetic_order_without_4f_moments": "none"}, "measured": ["Measured at an unlisted temperature: a = 3.559 Å and c = 5.587 Å (Spedding et al., Acta Crystallographica, 1956; COD 9010995). The relaxed volume is 0.5% larger."], "notes_on_the_results": {"notes": ["Relaxed Er: space group P6_3/mmc, 2 atoms in the primitive cell, 30.81 Å³ per atom, 9.02 g/cm³", "Neighbours: Er has 12 Er (6 at 3.46 and 6 at 3.58 Å) [anticuboctahedron].", "Formation energy: 0.000 eV per atom, from hcp Er (space group P6_3/mmc).", "Magnetism: no moments. No lower state came from starting with parallel or opposed spins. Er's 4f moment is left out, since its 4f electrons are held in the core.", "Band gap (rVV10): none, so it is a metal. The density of states at the Fermi level, averaged over about 0.1 eV, is 1.73 per eV per atom."]}, "run_times": {"this_calculation": ["VASP, rVV10 single point, 7 runs (light settings): from 11 s (2 atoms, 756 k-points) to 48 s (4 atoms, 378 k-points, spin-polarised) on 16 vCPUs, summing to 2.9 min.", "The learned potential PET-OMat, finite-difference Hessian to precondition DFT's relaxation, 2 runs (2 atoms): 8 to 10 s each on 4 vCPUs (Intel Xeon).", "VASP, rVV10 relaxation, 2 runs (2 atoms): 33 s (847 k-points, 3 steps) and 73 s (2,250 k-points, 4 steps) on 16 vCPUs (Intel Xeon).", "VASP, rVV10 single point with band energies (2 atoms, 847 k-points, bands at 174 k-points): 27 s on 16 vCPUs (Intel Xeon).", "Together these used 83 vCPU-minutes."]}}